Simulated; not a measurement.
{"material": "amorphous Al₀.₆B₀.₄O₁.₅ on Si", "family": "amorphous insulators on silicon, germanium and other cubic channels", "design": {"channel": "Si", "host": "Al", "guest": "B", "share": 0.4, "nitrogen": 0}, "what": "one periodic stack of amorphous Al₀.₆B₀.₄O₁.₅ and Si(001), with two interfaces", "formula": "Al34B22O100Si88", "method": "A stack is periodic, with two abrupt interfaces on Si(001), and has no native oxide, interlayer, hydrogen or fixed charge. The insulator has just enough extra anions to take the electrons of the faces' cut bonds. The insulator was melted and quenched between the faces by the learned potential PET-MAD, with every mass set to 25 u, under restraints that keep the channel whole, its back bonds free of anions, the anions apart and the film unpolarised. Then r²SCAN relaxed it for up to about eight steps at one k-point, with the channel's inner planes held, and lined up the two sides by the potentials at their atoms. The insulator's edges are medians over 6 cells of the glass alone, which PET-MAD quenched and r²SCAN relaxed. They are from PBE0 with 1/ε∞ of exact exchange, in one snapshot of PET-MAD's zero-point and 300 K vibrations. The channel's edges are HSE06's at r²SCAN's lattice, with the valence edge raised as spin–orbit coupling raises r²SCAN's. The code is our DFT code, but for the channel's lattice and spin–orbit shift and the glass's ε∞, which are VASP's.", "check_against_measurements": {"summary": "This method failed its check, against internal photoemission from one group on 12 channels and photoemission from seven groups on silicon. Between channels, a change in the insulator's conduction edge over the channel's valence edge was 0.68 eV off (root mean square), where 0.5 was allowed and predicting no change gives 0.70. A change of insulator was 0.69 eV off for electrons, against 0.64, and 0.87 for holes, against 0.92. Without silica, both were about twice as far off as predicting no change. Against internal photoemission, the conduction edges of insulators other than silica lay 0.5 eV too low on silicon, on average, and 0.5 eV too high on germanium. Barriers for holes were 0.7 eV too high on average, and Al₂O₃'s and HfO₂'s on silicon 0.9 to 2.3 eV too high. Nine of the alloy channels weren't compared, SiGe among them. The channel's gap, which the barrier for electrons subtracts, is unchecked, as are the density, the permittivity and the bonds.", "properties": {}}, "caveats": ["The potential feels no long-range field, and it sets where the ions near the interface end up, and so the interface's dipole. Melting eight pairs again in r²SCAN moved their mean barriers by up to 0.7 eV, and the standard errors leave that out.", "A stack has a gap if r²SCAN gives it over 0.3 eV at its one k-point. The others are averaged in, and the mean is unsound if they are the majority.", "By our own rule, a cell is partly crystallised if its cations' strongest Bragg peak is over half a perfect crystal's. Glassy ones have 0.15 to 0.4 of it, and some lie between.", "The hybrid's gaps of these glasses can miss those of real films by about 2 eV either way. Silica's is 9.9 eV against a measured 8.9 (Afanas'ev and Stesmans, 2000)."], "why_null": "On silicon, melts by this potential put the conduction edges of Al₂O₃, AlN and ZrO₂ 0.9 to 1.7 eV below those from internal photoemission, so such melts' barriers are left null where the cations are mostly Al or mostly Zr.", "against_photoemission": "This very pair wasn't compared. In the check's Al₂O₃ on Si, the insulator's conduction edge over the channel's valence edge is 1.37 eV below the median of 4 series of measurements (whose values span 0.6 eV), and the barrier for holes is 1.87 eV above the median of 6 series of measurements (whose values span 1.0 eV). This design may miss by another amount.", "this_stack": {"electron_barrier_ev": null, "hole_barrier_ev": null, "r2scan_gap_at_one_k_point_ev": 1.181}, "mean_of_all_stacks": {"electron_barrier_ev": null, "hole_barrier_ev": null, "percent_with_a_gap": 90.0}, "partly_crystallised": false, "strongest_bragg_peak_of_the_cations": 0.155, "mean_atom_of_the_channel_faces": {"bonds_to_insulator_anions": 2.0, "bonds_to_insulator_cations": 0.062, "bonds_along_the_face": 0.0, "share_with_under_four_bonds": 0.0}, "largest_force_left_ev_angstrom": 0.054, "quench_ps": 13.8, "structure_from_learned_potential": {"lattice_angstrom": [[10.88, 0.0, 0.0], [0.0, 10.88, 0.0], [0.0, 0.0, 31.25]], "sites_fractional": [["Si", 0.9755, 0.9966, 0.4368], ["Si", 0.2683, 0.263, 0.433], ["Si", 0.0085, 0.5211, 0.4349], ["Si", 0.2212, 0.7261, 0.4445], ["Si", 0.5156, 0.0185, 0.4232], ["Si", 0.7398, 0.2356, 0.4337], ["Si", 0.4684, 0.4804, 0.441], ["Si", 0.778, 0.7773, 0.4396], ["Si", 0.1206, 0.3751, 0.3931], ["Si", 0.3721, 0.1307, 0.3858], ["Si", 0.126, 0.8799, 0.3982], ["Si", 0.3685, 0.6274, 0.3968], ["Si", 0.6237, 0.3844, 0.3961], ["Si", 0.8709, 0.124, 0.3887], ["Si", 0.6305, 0.8665, 0.3915], ["Si", 0.8734, 0.6328, 0.3921], ["Si", 0.9999, 0.251, 0.3482], ["Si", 0.2462, 0.9954, 0.3487], ["Si", 0.004, 0.7558, 0.3499], ["Si", 0.2488, 0.5013, 0.3497], ["Si", 0.5064, 0.2578, 0.3478], ["Si", 0.7478, 0.997, 0.3468], ["Si", 0.4959, 0.7455, 0.3503], ["Si", 0.7493, 0.5029, 0.35], ["Si", 0.125, 0.125, 0.3046], ["Si", 0.375, 0.375, 0.3046], ["Si", 0.125, 0.625, 0.3046], ["Si", 0.375, 0.875, 0.3046], ["Si", 0.625, 0.125, 0.3046], ["Si", 0.875, 0.375, 0.3046], ["Si", 0.625, 0.625, 0.3046], ["Si", 0.875, 0.875, 0.3046], ["Si", 0.0, 0.0, 0.2611], ["Si", 0.25, 0.25, 0.2611], ["Si", 0.0, 0.5, 0.2611], ["Si", 0.25, 0.75, 0.2611], ["Si", 0.5, 0.0, 0.2611], ["Si", 0.75, 0.25, 0.2611], ["Si", 0.5, 0.5, 0.2611], ["Si", 0.75, 0.75, 0.2611], ["Si", 0.125, 0.375, 0.2176], ["Si", 0.375, 0.125, 0.2176], ["Si", 0.125, 0.875, 0.2176], ["Si", 0.375, 0.625, 0.2176], ["Si", 0.625, 0.375, 0.2176], ["Si", 0.875, 0.125, 0.2176], ["Si", 0.625, 0.875, 0.2176], ["Si", 0.875, 0.625, 0.2176], ["Si", 0.0, 0.25, 0.1741], ["Si", 0.25, 0.0, 0.1741], ["Si", 0.0, 0.75, 0.1741], ["Si", 0.25, 0.5, 0.1741], ["Si", 0.5, 0.25, 0.1741], ["Si", 0.75, 0.0, 0.1741], ["Si", 0.5, 0.75, 0.1741], ["Si", 0.75, 0.5, 0.1741], ["Si", 0.125, 0.125, 0.1306], ["Si", 0.375, 0.375, 0.1306], ["Si", 0.125, 0.625, 0.1306], ["Si", 0.375, 0.875, 0.1306], ["Si", 0.625, 0.125, 0.1306], ["Si", 0.875, 0.375, 0.1306], ["Si", 0.625, 0.625, 0.1306], ["Si", 0.875, 0.875, 0.1306], ["Si", 0.006, 0.9944, 0.0869], ["Si", 0.2535, 0.2465, 0.0889], ["Si", 0.9987, 0.5018, 0.0862], ["Si", 0.2485, 0.7488, 0.0852], ["Si", 0.5024, 0.9989, 0.0861], ["Si", 0.7507, 0.2497, 0.0864], ["Si", 0.4982, 0.4995, 0.0878], ["Si", 0.7521, 0.7494, 0.0861], ["Si", 0.1305, 0.3733, 0.0474], ["Si", 0.3749, 0.1233, 0.0439], ["Si", 0.126, 0.8701, 0.0392], ["Si", 0.3648, 0.6125, 0.0429], ["Si", 0.6275, 0.3805, 0.0443], ["Si", 0.8833, 0.1244, 0.0455], ["Si", 0.6277, 0.8756, 0.0416], ["Si", 0.8752, 0.6238, 0.0406], ["Si", 0.0287, 0.234, 0.0047], ["Si", 0.2325, 0.0215, 0.9984], ["Si", 0.9807, 0.7614, 0.9944], ["Si", 0.2587, 0.4641, 0.9957], ["Si", 0.4791, 0.2757, 0.005], ["Si", 0.786, 0.9809, 0.002], ["Si", 0.5135, 0.7194, 0.0061], ["Si", 0.7271, 0.5216, 0.9973], ["O", 0.5024, 0.3637, 0.8273], ["B", 0.5892, 0.4732, 0.6093], ["B", 0.8171, 0.9274, 0.6573], ["O", 0.9098, 0.5123, 0.6104], ["Al", 0.7801, 0.4441, 0.8039], ["Al", 0.9834, 0.5711, 0.7461], ["B", 0.1845, 0.0318, 0.8292], ["O", 0.7875, 0.3204, 0.7684], ["Al", 0.8579, 0.1229, 0.9132], ["B", 0.618, 0.5644, 0.7437], ["O", 0.5362, 0.6555, 0.7369], ["O", 0.0191, 0.7023, 0.9488], ["O", 0.8407, 0.1383, 0.8085], ["O", 0.5511, 0.213, 0.9654], ["O", 0.8299, 0.8523, 0.6903], ["O", 0.1162, 0.6194, 0.4474], ["O", 0.0624, 0.7021, 0.716], ["O", 0.3611, 0.5043, 0.7963], ["O", 0.1394, 0.2639, 0.8927], ["B", 0.8362, 0.2081, 0.7725], ["O", 0.8234, 0.8865, 0.616], ["O", 0.2254, 0.1938, 0.4749], ["Al", 0.9886, 0.434, 0.6558], ["Al", 0.7626, 0.0065, 0.8276], ["O", 0.8041, 0.2649, 0.4781], ["B", 0.465, 0.3356, 0.8673], ["Al", 0.237, 0.6976, 0.5459], ["O", 0.5471, 0.322, 0.8997], ["O", 0.2674, 0.955, 0.8137], ["Al", 0.0681, 0.3915, 0.9251], ["O", 0.864, 0.6982, 0.5477], ["O", 0.5666, 0.8068, 0.6153], ["B", 0.4876, 0.814, 0.9306], ["O", 0.4125, 0.8333, 0.893], ["O", 0.9384, 0.497, 0.8057], ["O", 0.5116, 0.6419, 0.8763], ["O", 0.6019, 0.8563, 0.932], ["O", 0.8119, 0.3977, 0.5553], ["O", 0.0056, 0.0719, 0.4791], ["B", 0.2336, 0.3023, 0.8613], ["O", 0.5199, 0.1773, 0.6143], ["Al", 0.3818, 0.2004, 0.6408], ["O", 0.6007, 0.1262, 0.7542], ["Al", 0.8951, 0.3581, 0.5095], ["O", 0.4894, 0.5258, 0.4891], ["O", 0.1248, 0.5608, 0.845], ["O", 0.9391, 0.48, 0.4775], ["O", 0.7369, 0.8783, 0.5451], ["O", 0.1437, 0.4168, 0.6824], ["O", 0.0424, 0.7168, 0.6197], ["O", 0.0532, 0.1248, 0.6672], ["Al", 0.4154, 0.0169, 0.7087], ["O", 0.7731, 0.4789, 0.9513], ["O", 0.8841, 0.3069, 0.6619], ["Al", 0.3966, 0.6729, 0.7135], ["O", 0.465, 0.9599, 0.759], ["O", 0.484, 0.0041, 0.475], ["O", 0.2957, 0.4082, 0.5416], ["Al", 0.2688, 0.992, 0.5765], ["O", 0.8097, 0.262, 0.8977], ["O", 0.8822, 0.6941, 0.7652], ["O", 0.6229, 0.1298, 0.4462], ["O", 0.5286, 0.9641, 0.6697], ["O", 0.5276, 0.549, 0.6358], ["O", 0.9844, 0.305, 0.9617], ["B", 0.5102, 0.8509, 0.6502], ["Al", 0.9335, 0.7992, 0.7262], ["O", 0.1554, 0.0715, 0.5531], ["O", 0.0858, 0.0815, 0.8116], ["Al", 0.654, 0.9957, 0.916], ["O", 0.298, 0.7729, 0.7435], ["O", 0.4721, 0.3644, 0.7527], ["O", 0.9048, 0.1478, 0.7403], ["Al", 0.4649, 0.6789, 0.6137], ["Al", 0.1738, 0.0318, 0.6654], ["O", 0.2075, 0.0636, 0.8741], ["O", 0.8773, 0.912, 0.8037], ["O", 0.2587, 0.9851, 0.7108], ["B", 0.562, 0.0986, 0.4862], ["O", 0.138, 0.4975, 0.7525], ["B", 0.8096, 0.4447, 0.5937], ["Al", 0.2662, 0.9192, 0.9013], ["Al", 0.6429, 0.1147, 0.6468], ["B", 0.5632, 0.029, 0.7773], ["O", 0.5531, 0.4394, 0.5707], ["O", 0.4317, 0.7589, 0.9637], ["O", 0.3016, 0.5511, 0.7012], ["O", 0.7581, 0.057, 0.9568], ["O", 0.6627, 0.4895, 0.7135], ["O", 0.7918, 0.0546, 0.6651], ["Al", 0.0604, 0.7069, 0.8954], ["O", 0.2065, 0.8268, 0.585], ["O", 0.6115, 0.9897, 0.8137], ["O", 0.1119, 0.3939, 0.6123], ["Al", 0.8553, 0.7545, 0.8172], ["Al", 0.7553, 0.398, 0.6832], ["O", 0.3786, 0.6391, 0.5677], ["O", 0.7114, 0.7501, 0.8372], ["O", 0.131, 0.131, 0.9898], ["Al", 0.9107, 0.1602, 0.683], ["B", 0.7453, 0.9284, 0.5848], ["O", 0.7319, 0.4838, 0.8568], ["O", 0.0132, 0.087, 0.9095], ["Al", 0.5348, 0.0781, 0.5684], ["O", 0.1959, 0.328, 0.8223], ["O", 0.3745, 0.3637, 0.4437], ["B", 0.1122, 0.1367, 0.8936], ["O", 0.2823, 0.976, 0.9525], ["Al", 0.4297, 0.4902, 0.5398], ["O", 0.1127, 0.5836, 0.552], ["Al", 0.9755, 0.6353, 0.5786], ["B", 0.994, 0.5436, 0.8462], ["B", 0.1275, 0.8029, 0.6204], ["O", 0.4186, 0.9763, 0.5633], ["O", 0.4243, 0.1736, 0.6953], ["O", 0.8784, 0.8856, 0.4484], ["O", 0.9667, 0.4673, 0.8875], ["O", 0.6746, 0.031, 0.5945], ["B", 0.5471, 0.2125, 0.9217], ["O", 0.8806, 0.8728, 0.986], ["B", 0.2022, 0.4931, 0.7135], ["Al", 0.2078, 0.481, 0.8053], ["O", 0.7365, 0.7377, 0.4875], ["Al", 0.1659, 0.8367, 0.7168], ["O", 0.911, 0.4977, 0.7017], ["O", 0.0359, 0.9211, 0.7402], ["O", 0.5465, 0.1031, 0.9013], ["O", 0.7817, 0.0058, 0.882], ["Al", 0.5453, 0.251, 0.7249], ["O", 0.1607, 0.8177, 0.8845], ["O", 0.3143, 0.3417, 0.6388], ["O", 0.4228, 0.7558, 0.8208], ["Al", 0.1452, 0.4159, 0.5543], ["O", 0.6197, 0.6248, 0.99], ["O", 0.6592, 0.546, 0.7866], ["O", 0.7116, 0.4371, 0.6238], ["O", 0.6568, 0.254, 0.6827], ["Al", 0.1091, 0.1554, 0.5104], ["O", 0.1818, 0.4777, 0.9508], ["O", 0.0447, 0.306, 0.528], ["Al", 0.3619, 0.8579, 0.7864], ["Al", 0.8052, 0.4173, 0.9019], ["O", 0.9471, 0.6731, 0.8559], ["O", 0.2542, 0.7532, 0.4942], ["B", 0.4421, 0.4107, 0.7912], ["O", 0.581, 0.1537, 0.5225], ["O", 0.3744, 0.3705, 0.9865], ["Al", 0.6356, 0.6135, 0.8417], ["B", 0.2017, 0.3811, 0.6427], ["O", 0.2856, 0.0738, 0.6284], ["O", 0.4157, 0.7655, 0.6641], ["B", 0.4475, 0.7386, 0.8616], ["Al", 0.9724, 0.0281, 0.7779], ["O", 0.144, 0.8715, 0.6573], ["B", 0.7827, 0.7702, 0.5274], ["O", 0.3449, 0.3111, 0.8793]]}, "structure_after_r2scan": {"lattice_angstrom": [[10.88, 0.0, 0.0], [0.0, 10.88, 0.0], [0.0, 0.0, 31.25]], "sites_fractional": [["Si", 0.9757, 0.9958, 0.4357], ["Si", 0.271, 0.2639, 0.4324], ["Si", 0.0105, 0.5225, 0.434], ["Si", 0.2223, 0.726, 0.4423], ["Si", 0.5154, 0.02, 0.4222], ["Si", 0.7405, 0.2363, 0.4316], ["Si", 0.4697, 0.4809, 0.4387], ["Si", 0.7789, 0.7784, 0.4378], ["Si", 0.1211, 0.3747, 0.3935], ["Si", 0.372, 0.1315, 0.3852], ["Si", 0.1263, 0.8801, 0.3979], ["Si", 0.3685, 0.6272, 0.3958], ["Si", 0.6251, 0.3857, 0.3953], ["Si", 0.8717, 0.1236, 0.388], ["Si", 0.6297, 0.867, 0.3915], ["Si", 0.8744, 0.6332, 0.3918], ["Si", 0.0008, 0.2514, 0.3479], ["Si", 0.2464, 0.9954, 0.3482], ["Si", 0.0046, 0.7562, 0.3494], ["Si", 0.2481, 0.5003, 0.3493], ["Si", 0.5073, 0.258, 0.3473], ["Si", 0.7477, 0.997, 0.3464], ["Si", 0.496, 0.7456, 0.3495], ["Si", 0.7507, 0.5036, 0.3492], ["Si", 0.125, 0.125, 0.3046], ["Si", 0.375, 0.375, 0.3046], ["Si", 0.125, 0.625, 0.3046], ["Si", 0.375, 0.875, 0.3046], ["Si", 0.625, 0.125, 0.3046], ["Si", 0.875, 0.375, 0.3046], ["Si", 0.625, 0.625, 0.3046], ["Si", 0.875, 0.875, 0.3046], ["Si", 0.0, 0.0, 0.2611], ["Si", 0.25, 0.25, 0.2611], ["Si", 0.0, 0.5, 0.2611], ["Si", 0.25, 0.75, 0.2611], ["Si", 0.5, 0.0, 0.2611], ["Si", 0.75, 0.25, 0.2611], ["Si", 0.5, 0.5, 0.2611], ["Si", 0.75, 0.75, 0.2611], ["Si", 0.125, 0.375, 0.2176], ["Si", 0.375, 0.125, 0.2176], ["Si", 0.125, 0.875, 0.2176], ["Si", 0.375, 0.625, 0.2176], ["Si", 0.625, 0.375, 0.2176], ["Si", 0.875, 0.125, 0.2176], ["Si", 0.625, 0.875, 0.2176], ["Si", 0.875, 0.625, 0.2176], ["Si", 0.0, 0.25, 0.1741], ["Si", 0.25, 0.0, 0.1741], ["Si", 0.0, 0.75, 0.1741], ["Si", 0.25, 0.5, 0.1741], ["Si", 0.5, 0.25, 0.1741], ["Si", 0.75, 0.0, 0.1741], ["Si", 0.5, 0.75, 0.1741], ["Si", 0.75, 0.5, 0.1741], ["Si", 0.125, 0.125, 0.1306], ["Si", 0.375, 0.375, 0.1306], ["Si", 0.125, 0.625, 0.1306], ["Si", 0.375, 0.875, 0.1306], ["Si", 0.625, 0.125, 0.1306], ["Si", 0.875, 0.375, 0.1306], ["Si", 0.625, 0.625, 0.1306], ["Si", 0.875, 0.875, 0.1306], ["Si", 0.0052, 0.9957, 0.0869], ["Si", 0.2527, 0.2468, 0.0887], ["Si", 0.999, 0.5012, 0.0864], ["Si", 0.2492, 0.7479, 0.0853], ["Si", 0.502, 0.9986, 0.0864], ["Si", 0.7504, 0.2505, 0.0866], ["Si", 0.4984, 0.4988, 0.0875], ["Si", 0.7506, 0.7501, 0.0862], ["Si", 0.1289, 0.3728, 0.0466], ["Si", 0.374, 0.1219, 0.0441], ["Si", 0.1257, 0.8703, 0.0397], ["Si", 0.3647, 0.6116, 0.0423], ["Si", 0.6272, 0.379, 0.0436], ["Si", 0.8824, 0.1268, 0.0451], ["Si", 0.6257, 0.8762, 0.0411], ["Si", 0.8723, 0.6219, 0.0415], ["Si", 0.0298, 0.2316, 0.0036], ["Si", 0.2323, 0.0203, 0.9989], ["Si", 0.9751, 0.7636, 0.9978], ["Si", 0.2606, 0.4613, 0.9957], ["Si", 0.4781, 0.273, 0.0056], ["Si", 0.7843, 0.9829, 0.0028], ["Si", 0.5159, 0.7173, 0.0059], ["Si", 0.7271, 0.5204, 0.9972], ["O", 0.5085, 0.3621, 0.8281], ["B", 0.593, 0.474, 0.6073], ["B", 0.8202, 0.9228, 0.656], ["O", 0.9139, 0.5094, 0.6079], ["Al", 0.7823, 0.4367, 0.8046], ["Al", 0.9869, 0.5624, 0.7447], ["B", 0.1871, 0.0231, 0.8281], ["O", 0.7876, 0.3105, 0.7703], ["Al", 0.8607, 0.1218, 0.9129], ["B", 0.6238, 0.5583, 0.7431], ["O", 0.542, 0.6489, 0.7352], ["O", 0.0094, 0.7024, 0.9517], ["O", 0.8451, 0.1223, 0.806], ["O", 0.5479, 0.2066, 0.9657], ["O", 0.835, 0.8493, 0.6893], ["O", 0.1181, 0.6191, 0.448], ["O", 0.0686, 0.6955, 0.715], ["O", 0.3662, 0.4943, 0.793], ["O", 0.1419, 0.2585, 0.8894], ["B", 0.8389, 0.1989, 0.7718], ["O", 0.823, 0.8804, 0.6149], ["O", 0.2302, 0.1945, 0.4747], ["Al", 0.9918, 0.43, 0.6527], ["Al", 0.7697, 0.9911, 0.8275], ["O", 0.805, 0.2647, 0.4763], ["B", 0.4687, 0.3329, 0.8678], ["Al", 0.2404, 0.698, 0.5432], ["O", 0.5482, 0.3216, 0.9009], ["O", 0.2678, 0.9439, 0.8127], ["Al", 0.0745, 0.3869, 0.924], ["O", 0.8649, 0.6962, 0.5463], ["O", 0.5678, 0.8047, 0.6138], ["B", 0.4887, 0.8112, 0.9296], ["O", 0.4107, 0.8269, 0.892], ["O", 0.9391, 0.4916, 0.8042], ["O", 0.5159, 0.6384, 0.8756], ["O", 0.6023, 0.8545, 0.9289], ["O", 0.8144, 0.393, 0.5536], ["O", 0.009, 0.0703, 0.4781], ["B", 0.2397, 0.2916, 0.8586], ["O", 0.5241, 0.174, 0.6131], ["Al", 0.3862, 0.1959, 0.6396], ["O", 0.6101, 0.1132, 0.7501], ["Al", 0.8977, 0.3566, 0.5071], ["O", 0.4927, 0.53, 0.4867], ["O", 0.1316, 0.5402, 0.8398], ["O", 0.9418, 0.4815, 0.4772], ["O", 0.7369, 0.8746, 0.5437], ["O", 0.1479, 0.4149, 0.6784], ["O", 0.0452, 0.7139, 0.6175], ["O", 0.0551, 0.1169, 0.6658], ["Al", 0.4186, 0.0135, 0.7077], ["O", 0.7766, 0.4752, 0.9515], ["O", 0.8882, 0.3024, 0.659], ["Al", 0.4019, 0.6669, 0.7123], ["O", 0.4666, 0.9557, 0.758], ["O", 0.4848, 0.0069, 0.4743], ["O", 0.3002, 0.4097, 0.5395], ["Al", 0.2713, 0.9907, 0.5746], ["O", 0.8128, 0.2592, 0.8949], ["O", 0.8871, 0.6868, 0.7631], ["O", 0.6227, 0.1321, 0.4449], ["O", 0.5309, 0.9592, 0.669], ["O", 0.5319, 0.5479, 0.6346], ["O", 0.9875, 0.2989, 0.9591], ["B", 0.5124, 0.8472, 0.649], ["Al", 0.9389, 0.792, 0.7244], ["O", 0.1579, 0.0723, 0.5523], ["O", 0.0905, 0.0746, 0.8098], ["Al", 0.656, 0.9955, 0.916], ["O", 0.3032, 0.7671, 0.7421], ["O", 0.4841, 0.3514, 0.7535], ["O", 0.9096, 0.1453, 0.7387], ["Al", 0.4671, 0.6762, 0.6118], ["Al", 0.1775, 0.0268, 0.664], ["O", 0.2102, 0.0563, 0.8729], ["O", 0.8884, 0.9007, 0.804], ["O", 0.2623, 0.9804, 0.7094], ["B", 0.5633, 0.1009, 0.4851], ["O", 0.1414, 0.4862, 0.7493], ["B", 0.8133, 0.4419, 0.5914], ["Al", 0.2659, 0.9134, 0.9027], ["Al", 0.6481, 0.1118, 0.6447], ["B", 0.5715, 0.0187, 0.7745], ["O", 0.5576, 0.4442, 0.5682], ["O", 0.4344, 0.7575, 0.9631], ["O", 0.3067, 0.5454, 0.6995], ["O", 0.7594, 0.0579, 0.9563], ["O", 0.6708, 0.4833, 0.7133], ["O", 0.7955, 0.0506, 0.6635], ["Al", 0.0475, 0.7153, 0.8994], ["O", 0.2082, 0.826, 0.583], ["O", 0.621, 0.9774, 0.8103], ["O", 0.1164, 0.3915, 0.6086], ["Al", 0.8648, 0.743, 0.8158], ["Al", 0.7596, 0.3955, 0.6804], ["O", 0.3805, 0.639, 0.566], ["O", 0.7221, 0.7429, 0.8369], ["O", 0.1318, 0.1291, 0.9882], ["Al", 0.9138, 0.1567, 0.6814], ["B", 0.746, 0.923, 0.5834], ["O", 0.7361, 0.4805, 0.8571], ["O", 0.0152, 0.082, 0.9074], ["Al", 0.5387, 0.0761, 0.5665], ["O", 0.2099, 0.3088, 0.8181], ["O", 0.3773, 0.3637, 0.4442], ["B", 0.1144, 0.1315, 0.8916], ["O", 0.2833, 0.9738, 0.9528], ["Al", 0.4337, 0.4919, 0.5366], ["O", 0.1167, 0.5834, 0.5497], ["Al", 0.9786, 0.6333, 0.5758], ["B", 0.0041, 0.534, 0.8448], ["B", 0.1306, 0.7996, 0.6184], ["O", 0.4215, 0.9755, 0.5626], ["O", 0.429, 0.1698, 0.6942], ["O", 0.878, 0.8865, 0.4489], ["O", 0.9726, 0.463, 0.8864], ["O", 0.6774, 0.0273, 0.5931], ["B", 0.5472, 0.2103, 0.9223], ["O", 0.8779, 0.8749, 0.9862], ["B", 0.2062, 0.4874, 0.7106], ["Al", 0.214, 0.4628, 0.8013], ["O", 0.7375, 0.7345, 0.4858], ["Al", 0.1708, 0.8311, 0.7157], ["O", 0.9152, 0.4919, 0.6992], ["O", 0.0397, 0.9149, 0.7386], ["O", 0.5496, 0.1032, 0.9002], ["O", 0.7841, 0.0026, 0.8817], ["Al", 0.5542, 0.2427, 0.7234], ["O", 0.158, 0.813, 0.8864], ["O", 0.3179, 0.3363, 0.6361], ["O", 0.4308, 0.7509, 0.8196], ["Al", 0.1488, 0.4158, 0.5502], ["O", 0.6209, 0.624, 0.9877], ["O", 0.6623, 0.5402, 0.7863], ["O", 0.7155, 0.4369, 0.622], ["O", 0.6627, 0.2504, 0.6806], ["Al", 0.112, 0.1541, 0.5087], ["O", 0.1855, 0.4747, 0.9501], ["O", 0.0472, 0.3049, 0.526], ["Al", 0.366, 0.8514, 0.7855], ["Al", 0.8098, 0.4139, 0.9022], ["O", 0.9606, 0.6672, 0.8546], ["O", 0.2583, 0.7555, 0.4922], ["B", 0.45, 0.4025, 0.7908], ["O", 0.5838, 0.1555, 0.5216], ["O", 0.375, 0.3671, 0.9856], ["Al", 0.641, 0.6094, 0.8418], ["B", 0.2058, 0.3778, 0.6388], ["O", 0.2891, 0.0703, 0.6273], ["O", 0.419, 0.7605, 0.663], ["B", 0.4503, 0.734, 0.8608], ["Al", 0.9758, 0.0209, 0.7769], ["O", 0.1487, 0.8662, 0.6557], ["B", 0.7832, 0.7666, 0.5254], ["O", 0.3482, 0.3052, 0.8783]]}, "definitions": "The barrier for holes is the channel's valence edge less the insulator's, and that for electrons is the insulator's conduction edge less the channel's. By our own rule, the glass's valence edge passes over one filled level for every 20 anions, which in oxides usually puts it 0.2 to 0.7 eV under the highest, and with nitrogen can put it further. Its conduction edge passes over up to as many empty levels that are spread over fewer than ten atoms.", "run_times": ["r²SCAN and HSE06 on the channel's crystal in our DFT code (8 atoms): 26 s on 16 vCPUs (Intel Xeon).", "melt, quench and vibrations of the glass with PET-MAD, 6 runs (125 atoms): 1,230 to 2,895 s each on 4 vCPUs (AMD EPYC, Intel Xeon).", "r²SCAN relaxation of the glass in our DFT code, 6 runs (125 atoms): 151 to 278 s each on 16 vCPUs (AMD EPYC).", "levels of the glass in our DFT code, once with HSE06 and twice with dielectric-dependent PBE0, 6 runs (125 atoms): 172 to 465 s each on 16 vCPUs (AMD EPYC, Intel Xeon).", "melt and quench of the insulator on the channel with PET-MAD, 10 runs (244 atoms): 619 to 1,450 s each on 16 vCPUs (AMD EPYC, Intel Xeon).", "r²SCAN relaxation of the stack in our DFT code, 10 runs (244 atoms): 80 to 220 s each on 16 vCPUs (AMD EPYC, Intel Xeon)."]}